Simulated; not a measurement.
{"formula": "ScPd2Zn3", "space_group": "P6/mmm", "property": "surface energy and work function", "of": {"face": "(1 0 -1 0)", "terminations": ["Pd, with 2 Zn at 0.73 Å beneath it as cut", "ScZn, with Pd at 1.46 Å beneath it as cut"]}, "method": {"name": "r²SCAN on a slab", "program": "dft", "known_error": "In our r²SCAN tests, work functions were 0.2 eV too low on average and up to 0.7 (37 faces of 16 crystals), and five elements' mean surface energies within 21% of measurement; compounds' are untested."}, "notes": ["The surface stress is rough: in our test on one face of a metal, it went from 0.8 to 1.9 N/m with the mesh and the thickness.", "The slab's two sides differ, so its energy and stress are their means, and any pair of numbers is in the order of the terminations.", "The slab is bare and stoichiometric. A learned potential (PET-OMat) chose its cut and starting positions, from which r²SCAN relaxed it, with its middle held. A reconstruction may have been missed, and no other thickness was tried."], "structure": {"cell": {"a": 5.071, "c": 4.31}, "sites": [["Sc", "1a", 0, 0, 0], ["Pd", "2c", "1/3", "2/3", 0], ["Zn", "3g", 0.5, 0, 0.5]], "relaxed_in": "r²SCAN", "starting_structure": "a calculated one from the Alexandria database", "slab": {"atoms": 24, "thickness_A": 17.6, "surface_cell": {"a": 4.31, "b": 5.07, "gamma": 90.0}}}, "values": {"mean_surface_energy_J_per_m2": 1.36, "work_function_eV": [4.38, 3.5], "mean_tensile_surface_stress_averaged_over_directions_N_per_m": 0.3, "outer_atoms_move_out_from_slab_middle_A": [{"Pd": -0.32}, {"Sc": -0.3, "Zn": 0.08}]}, "ground_state": {"method": "r²SCAN", "program": "dft", "energy_above_hull_meV_per_atom": 5, "magnetic_order": "none"}, "notes_on_the_results": {"notes": ["The cut breaks 18.3 Sc–Zn (3.33 Å), 13.7 Sc–Pd (2.93 Å), 9.2 Pd–Zn (2.61 Å), 9.2 Zn–Zn (2.54 Å) and 4.6 Pd–Pd (2.93 Å) bonds per nm², for the two new faces together.", "Another cut of this face gives 1.43 J/m², as the mean of its two sides."]}, "run_times": {"this_property": ["The learned potential PET-OMat, first guess at the structure, which DFT may not use (6 atoms): 13 s on 4 vCPUs (AMD EPYC).", "The learned potential PET-OMat, screening and relaxations of candidate slabs, 3 runs (at most 112 atoms): from 37 s (1 face) to 5.4 min (12 faces) on 16 vCPUs, summing to 6.6 min.", "r²SCAN relaxation in a fixed cell, 5 runs (cell with vacuum): from 21 s (24 atoms, 64 k-points, 5 steps) to 2.6 min (60 atoms, 25 k-points, 8 steps) on 16 vCPUs, summing to 6.4 min.", "r²SCAN single point, 7 runs: from 23 s (24 atoms, 121 k-points, cell with vacuum) to 1.7 min (48 atoms, 81 k-points, cell with vacuum) on 16 vCPUs, summing to 5.6 min.", "r²SCAN single point, 3 runs (6 atoms): from 13 s (1,936 k-points) to 38 s (2,366 k-points) on 4 vCPUs (AMD EPYC), summing to 86 s.", "Together these used 5.1 vCPU-hours.", "These runs were for 5 cuts of its faces together."]}}